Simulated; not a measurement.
{"film": "amorphous In–Ga–Zn oxide (In:Ga:Zn = 1:1:2)", "defect": "one H in an oxygen vacancy", "method": "Plane-wave PAW DFT in VASP 6.6.1, with the potentials In_d, Ga_d_GW, Zn, O and H, at 450 eV, in a periodic amorphous cell of about 72 metal atoms, made self-consistent at the one k-point (¼, ¼, ¼). Each run begins with a rough one in PBEsol, which in a charged cell gives a BRMIX warning, as it starts from neutral atoms. Every run is a single point at a structure that r²SCAN relaxed in our DFT code, in a cell that a learned potential had quenched. A defect's structure is a minimum from a search about one site. It needn't be the lowest there, nor its charge the stable one. The cell has one defect for about 100 O, and a uniform background cancels any charge. Its O are matched to the perfect film's by the least movement, which also names any vacant site, and a distance from the defect is from the nearest of that site and its H. r²SCAN and LAK are meta-GGAs, and HSE06 is a screened hybrid. A shift is a core electron's binding energy, as XPS sees it, less its element's mean in the perfect cell. An initial-state shift has no hole, and is that of the depth of r²SCAN's 1s level, for the metals too. A shift with the hole comes from the cost in total energy of taking an electron from one atom's O 1s, In 3d, Ga 2p or Zn 2p shell and out of the cell, while the valence electrons relax, without spin, and the atoms and the other core electrons are held. That cost less the 1s level's depth is set against its mean over eight O, or two atoms of that metal, drawn at random from the perfect cell, and the difference is added to the initial-state shift. A defect's cell is aligned with the perfect one on the levels of the half of the atoms that lie furthest from the defect. The atoms described are any hydroxyl's O, the nearest metal to any H on metal and, where electrons are trapped, the nearby metal or pair of metals whose spheres gain most s electrons in r²SCAN. Beside an H, those must also match the metals that hold the electrons in our DFT code. If that leaves no O or no metal, the most changed one is added, which is that within 4 Å whose 1s level the defect moves most, up or down. In, Ga and Zn count as bonded to O within 2.65, 2.35 and 2.5 Å, and to H within 2.45, 2.2 and 2.25, and H to O within 1.3.", "film's_making": "The film is modelled by 8 cubic, periodic and stoichiometric cells of 162 atoms, with no surface and no hydrogen of their own. A learned potential cooled each from a melt, at 30 K/ps from 1,900 to 700 K, at no pressure. Most compositions were cooled more slowly, but those like this one then tend to crystallise. r²SCAN relaxed the cells to zero pressure, though a cube keeps a shear stress of about 1 GPa, and aged them: it put a vacancy (neutral, and +2) or a proton at each O, or a hydride beside each metal atom, relaxed, undid that and relaxed again, and kept any form that was over 0.04 eV lower with no O–O or metal–metal bond. A wider search can still find lower ones. A sputtered or ALD film isn't made so, and its structure may differ.", "known_errors": "An initial-state shift can have the wrong sign beside a defect: in our first 450 or so defects, r²SCAN's hole added 0.4 to 1.0 eV at a hydroxyl, and took 0.3 to 1.0 eV from a metal with trapped electrons, 0.2 ± 0.1 from a hydride's metal and 0.1 ± 0.2 from an O beside a vacancy. Beside a charged defect that was alone, with no free carriers, the shifts would be roughly 0.2 eV higher for each positive charge and lower for each negative one, which can be 100% of them, and that isn't added. The few drawn atoms leave the zero of the shifts with a hole unsure by about 0.04 eV, or 8% of a shift of 0.5 eV. In five defects' cells, a cutoff of 600 eV or four k-points moved r²SCAN's shifts by at most 0.01 eV, or 2% of their mean size. Between gases, such shifts were within about 5% of those of PySCF with all electrons, though each metal had only two or three gases. No larger cell was tried, and no second code has repeated a film.", "lab_check": "Against hydroxyls' measured O 1s shifts in eight crystalline hydroxides and oxyhydroxides, r²SCAN's were 14% (0.16 eV) off on average, mostly too small, which passes our bar of 25%. LAK's and HSE06's were 12% off. In amorphous InGaZnO₄, ZnGa₂O₄ and ZnAl₂O₄, seven separations of O 1s from a metal's line, less the same in that metal's own oxide, were 92% (0.23 eV) off in r²SCAN, which misses that bar, though the sources themselves scatter by 0.1 to 0.3 eV. The shifts of metal–metal bonds in GaSe and InSe had the right sign and were 33% too small, but are too few for a test. No shift at a vacancy or a hydride was checked.", "series": "XPS shifts: single H atoms in oxygen vacancies in amorphous In–Ga–Zn oxide (In:Ga:Zn = 1:1:2)", "cell": {"name": "cell 2, site 115, from a later search", "atoms_with_no_defect": "In18 Ga18 Zn36 O90", "side_Å": 12.79, "film's_density_g/cm³": 5.67}, "charge": "−1", "hydrogen_is": "H on metal", "metals_about_the_vacant_site_in_the_perfect_film": "InGaZn2", "atoms_within_4_Å_of_the_defect_or_described_below,_by_their_numbers_in_this_cell,_xyz_in_Å": "the vacant site: -2.38 0.03 -0.33; H 161: 0.00 0.00 0.00; Zn 44: -1.39 0.91 0.43; Zn 42: -3.29 1.18 -1.04; Ga 30: 0.74 -1.41 0.59; In 12: -3.09 -1.13 1.16; Zn 45: 1.33 1.78 0.93; O 123: 1.54 0.12 1.90; O 124: 0.27 -2.29 -1.00; O 139: -3.87 -0.08 -2.44; O 112: -0.43 2.70 0.39; O 111: -1.67 0.30 2.37; O 88: -2.20 -2.78 0.33; O 119: -0.74 -0.08 -2.84; Zn 49: 0.78 -1.24 -2.56; Ga 18: -2.33 -0.86 -3.15; O 93: 0.13 -2.24 2.19; O 90: -2.35 2.51 -2.35; O 153: 2.55 -1.94 0.48; O 121: -4.58 0.06 2.15; O 78: -5.13 1.92 -0.60; O 154: 2.45 -0.33 -2.30; Zn 62: -0.02 0.16 3.40; O 117: -2.22 -2.61 -2.73; O 114: 2.41 2.58 -0.57; Zn 65: 2.40 1.55 -2.27; O 142: -3.22 2.88 1.87; Ga 31: -1.20 -3.49 -1.15; Zn 64: 3.34 -0.68 1.74; O 120: -5.04 -2.41 1.17; In 0: -3.35 1.29 3.30", "about_this_form": ["In r²SCAN this form's highest filled level lies over the conduction edge or within 0.3 eV of it, so in a larger cell the band may take its electrons.", "Its H is bonded as at charge +1, and metals nearby trap the two further electrons. Except in Ga-rich films with no In, such forms nearly always lie over their site's form at +1 in HSE06, even with the Fermi level at the conduction edge.", "The film doesn't go back once this defect is undone, so its changes include a lasting rearrangement."], "atoms": [{"line": "O 1s of atom 153", "is": "the most changed O within 4 Å", "neighbours_(and_how_many_O_each_metal_has)": "Ga at 1.81 Å (4 O), Ga at 1.89 Å (4 O), Zn at 1.95 Å (4 O)", "from_the_defect_Å": 3.24, "in_the_perfect_film": "Ga at 1.83 Å (4 O), Ga at 1.86 Å (4 O), Zn at 1.87 Å (4 O)", "moved_from_there_Å": 0.11, "initial-state_shift_in_r²SCAN_eV": -0.04, "of_which_the_change_from_the_perfect_film_eV": -0.58, "shift_with_the_hole_eV": {"r²SCAN": 0.18, "LAK": 0.17, "HSE06": 0.16}}, {"line": "Ga 2p of atom 30", "is": "the nearest metal to an H on metal", "neighbours": "O at 1.87, 1.89, 1.91 and 2.17 Å; H at 1.69 Å; nearest metal Zn at 2.93 Å", "from_the_defect_Å": 1.69, "in_the_perfect_film": "O at 1.81, 1.85, 1.86 and 1.88 Å; nearest metal Zn at 3.11 Å", "moved_from_there_Å": 0.14, "initial-state_shift_in_r²SCAN_eV": -0.01, "of_which_the_change_from_the_perfect_film_eV": 0.09, "shift_with_the_hole_eV": {"r²SCAN": -0.26, "LAK": -0.25, "HSE06": -0.29}}, {"line": "Zn 2p of atom 44", "is": "a metal with a share of the trapped electrons", "neighbours": "O at 2.03 and 2.06 Å; H at 1.72 Å; nearest metal Zn at 2.42 Å", "from_the_defect_Å": 1.52, "in_the_perfect_film": "O at 1.94, 1.97, 2.00 and 2.03 Å; nearest metal Zn at 2.69 Å", "moved_from_there_Å": 0.43, "s_electrons_gained_in_r²SCAN": 0.1, "initial-state_shift_in_r²SCAN_eV": 0.98, "of_which_the_change_from_the_perfect_film_eV": 0.91, "shift_with_the_hole_eV": {"r²SCAN": 0.01, "LAK": -0.03, "HSE06": -0.03}}, {"line": "Zn 2p of atom 42", "is": "a metal with a share of the trapped electrons", "neighbours": "O at 1.97, 2.03 and 2.08 Å; nearest metal Zn at 2.42 Å", "from_the_defect_Å": 1.64, "in_the_perfect_film": "O at 1.93, 1.93, 2.02 and 2.03 Å; nearest metal Ga at 2.71 Å", "moved_from_there_Å": 0.41, "s_electrons_gained_in_r²SCAN": 0.07, "initial-state_shift_in_r²SCAN_eV": 0.38, "of_which_the_change_from_the_perfect_film_eV": 0.43, "shift_with_the_hole_eV": {"r²SCAN": -0.36, "LAK": -0.39, "HSE06": -0.41}}], "other_atoms_within_4_Å": {"columns": "the atom (and its neighbours), its distance from the defect in Å, its initial-state shift in r²SCAN, and the change in that from the perfect film, in eV", "rows": ["In 12 (5 O, was 6 O) 2.02 0.19 0.43", "Zn 45 (4 O) 2.41 0.21 -0.11", "O 123 (GaZn3, was GaZn2) 2.44 -0.04 -0.22", "O 124 (Ga2Zn) 2.51 -0.86 -0.38", "O 139 (InGaZn2) 2.59 0.01 0.27", "O 112 (InGaZn2) 2.76 0.18 0.08", "O 111 (In2Zn2) 2.81 -0.26 -0.07", "O 88 (In2Ga) 2.89 -0.92 0.15", "O 119 (InGaZn) 2.93 -0.43 0.29", "Zn 49 (4 O) 2.95 -0.51 0.02", "Ga 18 (4 O) 2.96 0.05 0.47", "O 93 (In2Ga) 3.13 0.13 -0.10", "O 90 (In2Zn) 3.20 -0.22 0.18", "O 121 (In3) 3.31 -0.22 0.05", "O 78 (InZn3) 3.35 0.22 -0.16", "O 154 (Zn3) 3.38 -0.63 0.03", "Zn 62 (4 O, was 3 O) 3.40 0.15 -0.20", "O 117 (InGa2) 3.57 -0.18 0.23", "O 114 (InZn3) 3.57 0.07 -0.05", "Zn 65 (4 O) 3.65 -0.41 0.07", "O 142 (In2Ga) 3.70 -0.02 -0.13", "Ga 31 (6 O) 3.80 -0.63 0.12", "Zn 64 (4 O) 3.82 0.10 -0.69", "O 120 (In2GaZn) 3.91 0.19 -0.01", "In 0 (6 O) 3.97 0.08 0.11"]}, "initial-state_shifts_in_r²SCAN_of_the_cell's_89_O": {"mean_change_from_the_perfect_film_of_the_17_within_4_Å_eV": -0.02, "greatest_eV": {"here": 0.92, "at_the_same_sites_in_the_perfect_film": 0.83}, "number_over_+0.8_eV": {"here": 1, "at_the_same_sites_in_the_perfect_film": 2}}, "rough_addition_to_the_shifts_beside_the_defect_if_it_were_alone,_with_no_background_or_free_carriers,_as_a_point_charge_in_the_film's_calculated_static_permittivity_eV": -0.23, "mean_seconds_for_one_hole_on_16_vCPUs,_with_the_last_two_starting_from_r²SCAN's_orbitals": {"the start in PBEsol": 227, "r²SCAN": 414, "LAK": 504, "HSE06": 2486}, "run_times": ["r²SCAN ground state, with core levels and field gradients, in VASP, 2 runs (162 atoms): 565 to 608 s each on 16 vCPUs (AMD EPYC, Intel Xeon).", "single points with a core hole in r²SCAN, then LAK, then HSE06, in VASP, 4 runs (162 atoms): 2,788 to 4,155 s each on 16 vCPUs (AMD EPYC, Intel Xeon).", "LAK ground state, with core levels and field gradients, in VASP (162 atoms): 841 s on 16 vCPUs (AMD EPYC).", "HSE06 ground state, with core levels and field gradients, in VASP (162 atoms): 2,740 s on 16 vCPUs (Intel Xeon)."]}